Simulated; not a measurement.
{"formula": "CoNiZnAl", "space_group": "F-43m", "property": "orbital make-up of the electronic states", "method": {"name": "r²SCAN, with Löwdin's projections of the states", "program": "our DFT code", "known_error": "In our tests on 61 crystals, our DFT code and VASP agreed within 0.05 eV on a centre and 1 point on a share nine times in ten, but another choice of orbitals often changes a share by 10 to 60% of itself, and typically moves a centre by 0.1 eV, or by 0.3 for an early metal's d and 0.7 for a metal's p."}, "notes": ["Our DFT code projects the states on free atoms' orbitals, made orthogonal by Löwdin's method, and our own script averages over energy, so counts and shares are approximate.", "A shell's centre is the mean energy of the middle 80% of its filled states, over all its element's atoms, and its marks are the means around their 10% and 90% points. Its count includes its share of the bonds, so a formally empty shell has one too.", "In our tests against measurement (in arXiv:1505.05245 and arXiv:2007.11150), r²SCAN put the d states of Zn and Cd 1.6 to 3.2 eV too high.", "Energies are from the Fermi level, and states are counted down to −12 eV, or −17 for Zn 3d and Al 3p. A shell may have gaps between its marks, so its centre is a mean and needn't be a level. Weight in a distant band can pull a mark far out, and the centre too.", "Densities of states are of both spins, and are converged to about 5%, except beside narrow peaks and in dips. Those at the Fermi level are averaged over about 0.1 eV, so beside a steep edge they take in its tail.", "The rest of the states lies in shells that aren't named, such as most elements' outer s, or in no orbital, as between the atoms. Most metals' empty p shells aren't projected on, so their neighbours' counts and shares take in part of that weight.", "The remaining notes are on the crystal's structure and ground state.", "r²SCAN puts the magnetic metals Cr, Fe and Co too low in energy beside many of their compounds, so one that has been made can seem unstable, most of all where that element is among its competing phases.", "r²SCAN can give a metal moments that are too large, or that the real one lacks, and can choose the wrong order."], "values": {"filled_shells": {"Co 3d": {"electrons_per_atom": 8.0, "centre_eV": -1.92, "lower_mark_eV": -3.8, "upper_mark_eV": -0.7}, "Ni 3d": {"electrons_per_atom": 9.0, "centre_eV": -2.08, "lower_mark_eV": -3.7, "upper_mark_eV": -1.0}, "Zn 3d": {"electrons_per_atom": 9.9, "centre_eV": -7.44, "lower_mark_eV": -7.7, "upper_mark_eV": -6.7}, "Al 3p": {"electrons_per_atom": 2.8, "centre_eV": -4.04, "lower_mark_eV": -7.9, "upper_mark_eV": -1.1}}, "states_at_the_fermi_level_per_eV_per_atom": 0.26, "mean_states_per_eV_per_atom_in_ranges_from_the_fermi_level": {"−1.5 to 0 eV": 1.04, "−0.3 to 0 eV": 0.3, "0 to 0.3 eV": 0.25, "0 to 1.5 eV": 0.38}, "shares_at_the_fermi_level_percent": {"Co 3d": 34, "Ni 3d": 25, "Al 3p": 20, "Zn 3d": 1, "the rest": 20}, "states_at_the_fermi_level_per_eV_per_atom_of_its_element": {"Co 3d": 0.36, "Ni 3d": 0.26, "Zn 3d": 0.014, "Al 3p": 0.21}}, "structure": {"cell": {"a": 5.714}, "sites": [["Co", "4a", 0, 0, 0], ["Ni", "4b", 0.5, 0.5, 0.5], ["Zn", "4c", 0.25, 0.25, 0.25], ["Al", "4d", 0.75, 0.75, 0.75]], "relaxed_in": "r²SCAN", "starting_structure": "a calculated one from the Open Quantum Materials Database"}, "ground_state": {"method": "r²SCAN", "program": "our DFT code", "energy_above_hull_meV_per_atom": 29, "magnetic_order": "antiferromagnetic"}, "notes_on_the_results": {"notes": ["Within 1.5 eV of the Fermi level the density of states, per eV and atom and averaged over about 0.1 eV, is highest (1.77) at the lower end of that range. Within 1.5 eV of the Fermi level it is lowest (0.25) at +0.35 eV."]}, "run_times": {"this_property": ["Our DFT code, r²SCAN single point with density of states (8 atoms, 486 k-points, 3,072-point k-mesh for the density of states, spin-polarised): 85 s on 16 vCPUs (Intel Xeon)."]}}